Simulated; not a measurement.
{"formula": "Re0.25Hf0.75", "space_group": "P6_3/mmc", "property": "random alloy", "of": {"alloy": "Re1-xHfx", "x": 0.75}, "method": {"name": "r²SCAN on a special quasirandom cell of 60 atoms, at 0 K and without the entropy of mixing", "program": "The DFT code, and icet 4.0 for the arrangement", "known_error": "In our tests on six alloys of two metals, the mixing energy missed the measured or fitted one by 17 meV per atom on average, and by 48 in Cu–Au."}, "notes": ["Neither end member was found to have moments, and the cell was calculated without spin.", "The distances are means over each shared site's 12 nearest atoms in the structure that is given, and leave out any bond that the cell has formed since.", "The formation energy is relative to hcp Hf and hcp Re."], "caution": "Some of these results are doubtful; see the notes after them.", "structure": {"cell": {"a": 3.101, "c": 4.837}, "sites": [[{"Re": 0.25, "Hf": 0.75}, "2c", "1/3", "2/3", 0.25]], "relaxed_in": "r²SCAN", "starting_structure": "one between the relaxed Re and Hf, both begun in the structure of Re, which is a measured one from the Crystallography Open Database"}, "values": {"mixing_energy_meV_per_atom": -74.1, "interaction_parameter_eV_per_shared_site": -0.395, "formation_energy_eV_per_atom": -0.074, "density_g_per_cm3": 15.17, "volume_Å3_per_atom": 19.75, "volume_above_vegards_law_percent": -0.5, "mean_lengths_of_the_given_structures_bonds_Å": {"Re–Re": 3.07, "Re–Hf": 3.05, "Hf–Hf": 3.17}}, "ground_state": {"method": "r²SCAN", "program": "dft", "energy_above_hull_meV_per_atom": 148}, "notes_on_the_results": {"notes": ["The cell didn't keep the structure that is given, since the atoms of one kind of site moved 0.46 Å together, its atoms lie 0.47 Å (rms) from their sites and it was strained by 11%, so its values are those of a distorted form.", "Among measured and predicted phases the hull is of Hf3Re (Immm), and lies 222 meV per atom below the end members in this structure, from which the mixing energy is taken.", "The mixing energy takes the end members on the cell's own k-points, and would be −74.1 meV per atom with them on their usual meshes. In our tests on small cells of metals, the k-points left errors of up to 4 meV per atom in the mixing energy.", "The structure is the supercell's average, in Re's symmetry, and the atoms lie up to 0.72 Å from its sites. A learned potential took the relaxation's first steps, and DFT finished it.", "The crystal lies 148 meV per atom above another structure of this formula, one from Alexandria in space group Immm. That structure has a formation energy of −0.222 eV per atom and 19.9 Å³ per atom, and is listed with 4 atoms in its primitive cell. On its own mesh of k-points, that structure's gap is zero in r²SCAN."]}, "run_times": {"this_property": ["r²SCAN single point, 8 runs (2 atoms): from 1 s (2,250 k-points, light settings) to 93 s (3,000 k-points) on 4 vCPUs, summing to 2.7 min.", "r²SCAN single point (60 atoms, 100 k-points): 11 min on 32 vCPUs (AMD EPYC).", "r²SCAN relaxation, 4 runs (2 atoms): from 8 s (3,564 k-points, 4 steps) to 27 s (5,733 k-points, 4 steps) on 4 vCPUs (AMD EPYC), summing to 75 s.", "r²SCAN relaxation (60 atoms, 48 k-points, 4 steps): 63 min on 16 vCPUs (AMD EPYC).", "r²SCAN single point with band energies, 2 runs (2 atoms): 8 s (1,152 k-points, bands at 356 k-points) and 10 s (1,764 k-points, bands at 502 k-points) on 4 vCPUs.", "r²SCAN single point with density of states (2 atoms, 5,733 k-points): 4 s on 4 vCPUs (AMD EPYC).", "r²SCAN+SOC single point with density of states (2 atoms, 5,733 k-points): 13 s on 16 vCPUs (AMD EPYC).", "The learned potential PET-MAD, first guess at the structure, which DFT may not use (2 atoms): 12 s on 4 vCPUs (Intel Xeon).", "The learned potential PET-MAD, relaxations of the shaken end members, with the choice of their supercell (60 atoms): 30 s on 4 vCPUs (Intel Xeon).", "icet and the learned potential PET-MAD, search for a special quasirandom structure, and its relaxation to start DFT from (60 atoms): 41 s on 4 vCPUs (Intel Xeon).", "r²SCAN relaxation, unconverged (60 atoms, 48 k-points, 6 steps): 75 min on 16 vCPUs (AMD EPYC).", "Together these used 43 vCPU-hours.", "Of these, the runs added for a random alloy's supercell used 43 vCPU-hours.", "Its runs, timed or not, include those on its pure end members."]}}